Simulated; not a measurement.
{"formula": "CdAl4Sb4S", "space_group": "R3m", "property": "Seebeck coefficient against doping and temperature", "of": {"carriers": "holes"}, "method": {"name": "Boltzmann equation at a constant relaxation time, on HSE06's bands with spin–orbit coupling, as our own script fitted them to its levels and r²SCAN's", "program": "The DFT code and BoltzTraP2 26.3.1", "known_error": "In our tests on 16 doped crystals with gaps under 1 eV in r²SCAN, it missed 66 measured coefficients by 20 μV/K in the median, and nine in ten by under 70. Our checks add no k-points between the lines that a note describes, so a value can occasionally be off by several times what they show, above all where many bands cross near an edge, as in a supercell."}, "notes": ["Each mass is that of one parabolic band with as many holes and the same conductivity or Seebeck coefficient.", "While one sign of carrier conducts, the coefficient depends on how the relaxation time changes with energy, and not on its length. The second set of values has scattering in proportion to the density of states, which in doped crystals missed measurements by more, nearly always falling short, and sometimes had the wrong sign.", "Doping only moves the Fermi level in the static crystal's bands, which is crude at 10²¹ per cm³. Phonon drag and polarons are left out, and whether the crystal can be so doped or so heated isn't calculated.", "The remaining notes are on the crystal's structure and ground state.", "Without spin–orbit coupling, a narrow gap in r²SCAN+rVV10 of a compound of Sb, Te, Hg or Tl can be too wide as well as too narrow.", "With spin–orbit coupling a gap in r²SCAN+rVV10 is usually too narrow, so it needn't be nearer the real one than the gap without."], "caution": "Some of these results are doubtful; see the notes after them.", "values": {"net_doping_per_cm3": [1e+18, 1e+19, 1e+20, 1e+21], "seebeck_coefficient_microvolt_per_K": {"300 K": [365, 173, 40, null], "600 K": [447, 252, 103, null], "900 K": [517, 323, 162, 77]}, "seebeck_coefficient_with_scattering_by_density_of_states_microvolt_per_K": {"300 K": [325, 140, -1, null], "600 K": [399, 203, 32, null], "900 K": [446, 252, 73, 16]}, "seebeck_coefficient_by_axis_microvolt_per_K": {"a": {"300 K": [365, 173, 39, null], "600 K": [446, 252, 100, null], "900 K": [515, 320, 159, 72]}, "c": {"300 K": [305, null, 132, null], "600 K": [506, 330, 217, null], "900 K": [629, 456, 283, 132]}}, "conductivity_over_relaxation_time_1e18_per_ohm_m_s": {"300 K": [0.092, 0.86, 4.8, null], "600 K": [0.068, 0.65, 4.5, null], "900 K": [0.054, 0.52, 4.2, 29]}, "conductivity_over_relaxation_time_by_axis_1e18_per_ohm_m_s": {"a": {"300 K": [0.14, 1.3, 7.1, null], "600 K": [0.1, 0.97, 6.7, null], "900 K": [0.079, 0.77, 6.1, 40]}, "c": {"300 K": [0.003, null, 0.18, null], "600 K": [0.0021, 0.02, 0.25, null], "900 K": [0.0026, 0.026, 0.32, 6.2]}}, "undoped_seebeck_coefficient_microvolt_per_K": {"600 K": -270, "900 K": -216}, "undoped_seebeck_coefficient_with_scattering_by_density_of_states_microvolt_per_K": {"600 K": -677, "900 K": -470}, "undoped_seebeck_coefficient_by_axis_microvolt_per_K": {"a": {"600 K": 16, "900 K": -45}, "c": {"600 K": -1066, "900 K": -730}}, "undoped_conductivity_over_relaxation_time_1e18_per_ohm_m_s": {"600 K": 3.7e-05, "900 K": 0.0025}, "undoped_conductivity_over_relaxation_time_by_axis_1e18_per_ohm_m_s": {"a": {"600 K": 4e-05, "900 K": 0.0028}, "c": {"600 K": 2.9e-05, "900 K": 0.0019}}, "undoped_carriers_of_each_sign_per_cm3": {"600 K": 190000000000000.0, "900 K": 1.6e+16}, "fermi_level_below_the_valence_band_top_eV": {"300 K": [-0.05, 0.02, 0.17, null], "600 K": [-0.16, -0.03, 0.15, null], "900 K": [-0.29, -0.11, 0.11, 0.49]}, "conductivity_mass_in_electron_masses": {"300 K": [0.31, 0.33, 0.59, null], "600 K": [0.41, 0.43, 0.62, null], "900 K": [0.53, 0.54, 0.68, 0.98]}, "seebeck_mass_in_electron_masses": {"300 K": [0.37, 0.35, 0.29, null], "600 K": [0.35, 0.35, 0.4, null], "900 K": [0.4, 0.41, 0.49, 0.88]}, "highest_power_factor_over_relaxation_time_1e10_W_per_m_K2_s": {"300 K": 3.2, "600 K": 9.4, "900 K": 18}, "doping_at_that_power_factor_per_cm3": {"300 K": 4e+20, "600 K": 5e+20, "900 K": 6e+20}, "seebeck_coefficient_at_that_power_factor_microvolt_per_K": {"300 K": 47, "600 K": 77, "900 K": 96}, "with_a_coefficient_of_at_least_100_microvolt_per_K": {"highest_power_factor_over_relaxation_time_1e10_W_per_m_K2_s": {"300 K": 2.6, "600 K": 5.0, "900 K": 18}, "doping_at_that_power_factor_per_cm3": {"300 K": 1e+19, "600 K": 3e+19, "900 K": 5e+20}, "seebeck_coefficient_at_that_power_factor_microvolt_per_K": {"300 K": 173, "600 K": 164, "900 K": 101}}, "gap_of_these_bands_eV": 1.14}, "structure": {"cell": {"a": 4.325, "c": 52.529}, "sites": [["Cd", "3a", 0, 0, 0], ["Al", "3a", 0, 0, 0.1961], ["Al", "3a", 0, 0, 0.3936], ["Al", "3a", 0, 0, 0.5973], ["Al", "3a", 0, 0, 0.7948], ["Sb", "3a", 0, 0, 0.1452], ["Sb", "3a", 0, 0, 0.5465], ["Sb", "3a", 0, 0, 0.744], ["Sb", "3a", 0, 0, 0.9475], ["S", "3a", 0, 0, 0.3504]], "relaxed_in": "r²SCAN+rVV10", "starting_structure": "a calculated one, made by putting other elements into a structure from the Materials Project or the Crystallography Open Database and relaxing it with the learned potential PET-OMat"}, "ground_state": {"method": "r²SCAN+rVV10", "program": "dft", "energy_above_hull_meV_per_atom": 16, "magnetic_order": "none"}, "notes_on_the_results": {"notes": ["The bands are r²SCAN's, corrected by a fit to HSE06's own levels at 36 k-points. Near the edges the fit misses a point that is left out of it by about 1 meV, on average.", "The bands have a gap of 1.14 eV, against a gap of 0.83 eV in r²SCAN with spin–orbit coupling.", "The sums count the calculated bands' states within 1.2 eV of the band edges, with BoltzTraP2's limit on the Fermi function's argument (fd._FD_XMAX) set to 60. For the second set, our script finds the mean squared velocity at each energy in bins of 0.005 meV, on up to eight randomly shifted k-meshes.", "BoltzTraP2 interpolated the bands from 498 k-points that symmetry leaves distinct, and misses further points near the edges by about 1 meV. The crystal's lattice planes lie up to 17.5 Å apart, so each k-point near a band edge was put on a line of 16 across the zone, at right angles to those planes. As a check, the sums were repeated with lines of half as many, and with a Fourier series that is smoother from one line to the next, each time with other random shifts. That changes the given tables of Seebeck coefficients and conductivities by 3% or less, with a coefficient's size taken as at least 86 μV/K and at most 500. The values along an axis are null wherever it conducts under 2% as well as the best, since the fit's errors of a few meV can exceed the bands' own dispersion along it.", "The undoped values hang on the gap, and the coefficient above all on the assumption that electrons and holes have the same relaxation time. At 600 and 900 K they hold only for a perfect crystal, since a real one's defects can outnumber so few carriers. At 300 K so few carriers cross the gap that they aren't given.", "A Seebeck coefficient is also null where the Fermi level would lie over 0.5 eV beyond the gap, which wasn't calculated.", "The values without an axis are for grains of all orientations side by side. It can conduct under 5% as well along c as it does at best, so the coefficient there is of little use, and a few carriers of the other sign can set it.", "The highest power factor is sought among the dopings of 10¹⁷ to 10²¹ per cm³ that give the coefficient the carriers' own sign, and leave the Fermi level within 0.5 eV of the gap. At 300, 600 and 900 K its coefficient is under 100 μV/K in size, so the carriers' own conduction of heat would leave a poor thermoelectric."]}, "run_times": {"this_property": ["r²SCAN single point, 2 runs (10 atoms): 10 s (49 k-points) and 15 s (169 k-points) on 4 vCPUs (AMD EPYC).", "r²SCAN single point with band energies, 2 runs (10 atoms, 49 k-points): 8 s (bands at 3 k-points) and 13 s (bands at 28 k-points) on 4 vCPUs (AMD EPYC).", "r²SCAN+SOC single point with band energies, 8 runs (10 atoms, 49 k-points): from 14 s (bands at 4 k-points) to 1.7 min (bands at 142 k-points) on 16 vCPUs, summing to 5.3 min.", "Gaussian-process model of a hybrid's correction to the bands, 3 runs: 1 to 2 s each on 4 vCPUs (AMD EPYC), summing to 4 s.", "HSE06+SOC single point with band energies, 2 runs (10 atoms, 16 k-points, light settings): 4.8 min (bands at 14 k-points) and 6.7 min (bands at 18 k-points) on 16 vCPUs (AMD EPYC).", "BoltzTraP2, band interpolation and Boltzmann transport, 3 runs (10 atoms, 24 bands): from 8 s (258 irreducible k-points) to 24 s (498 irreducible k-points) on 4 vCPUs (AMD EPYC), summing to 53 s.", "Together these used 4.6 vCPU-hours."]}}